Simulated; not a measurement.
{"formula": "BaMg2Au4Zn", "space_group": "R-3m", "property": "Bader charges", "method": {"name": "r²SCAN, with Bader's analysis of the density", "program": "our DFT code", "known_error": "In our tests on over 100 crystals, our DFT code's and VASP's mean charges of an element differed by 0.01 e in the median, and by about 0.3 e at most, in perchlorates, where our DFT code's match a calculation with all the electrons."}, "notes": ["Sites are numbered by element in the order of the structure's list, and are given only where an element's atoms differ by 0.05 e or more.", "A Bader charge is not an oxidation state: in a salt it's usually smaller, and in an alloy it also counts how the atoms share the space.", "Our own script averages the atoms' charges, and gives any maximum of the density on a bond between two like atoms of a non-metal or metalloid to those atoms.", "Electrons between the atoms, as in an electride, count as an atom's unless the density has a maximum there.", "The values leave out spin–orbit coupling."], "values": {"mean_charges_e": {"Ba": 1.32, "Mg": 1.59, "Au": -1.25, "Zn": 0.5}, "charges_of_unlike_sites_e": {"Au1": -1.07, "Au2": -1.43}, "mean_basin_volumes_Å3": {"Ba": 28.4, "Mg": 6.3, "Au": 30.1, "Zn": 12.3}}, "structure": {"cell": {"a": 4.555, "c": 29.017}, "sites": [["Ba", "3a", 0, 0, 0], ["Mg", "6c", 0, 0, 0.231], ["Au", "6c", 0, 0, 0.1348], ["Au", "6c", 0, 0, 0.4085], ["Zn", "3b", 0, 0, 0.5]], "relaxed_in": "r²SCAN", "starting_structure": "a calculated one from the Alexandria database"}, "ground_state": {"method": "r²SCAN", "program": "our DFT code", "energy_above_hull_meV_per_atom": 83, "magnetic_order": "none"}, "run_times": {"this_property": ["Our DFT code, r²SCAN single point with Bader charges (8 atoms, 578 k-points): 22 s on 4 vCPUs (AMD EPYC)."]}}